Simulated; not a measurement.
{"formula": "Cs3AgHg2F9", "space_group": "P-3m1", "property": "electric field gradients and quadrupole couplings", "method": {"name": "r²SCAN", "program": "dft", "known_error": "These runs use the DFT code's usual PAW data, as the ground state did."}, "notes": ["The gradients are for atoms at rest. Vzz is the tensor's principal value of largest size. A coupling is the size of eQVzz/h, for the isotope's tabulated quadrupole moment Q (Stone, IAEA, INDC(NDS)-0833, 2021). A site's number counts its element's sites in the structure's order.", "Spin–orbit coupling is left out, which can move the gradients at and beside Hg. In our tests it moved some heavy elements' by next to nothing, and Bi's in Bi₂Se₃ by over half.", "We haven't compared a gradient at Hg with measurement, so the known error doesn't cover it.", "The gradients are those of the magnetic state, whose order, uneven filling of the orbitals or slight distortion can give a site a gradient or an asymmetry that the structure's symmetry forbids. Where it makes a site's atoms differ, the largest is given. An NQR line leaves out the hyperfine field of that order, which would split it.", "The remaining notes are on the crystal's structure and ground state.", "Without a U, r²SCAN can turn an insulating oxide or halide with moments into a metal.", "r²SCAN can give a metal moments that are too large, or that the real one lacks, and can choose the wrong order."], "caution": "Some of these results are doubtful; see the notes after them.", "structure": {"cell": {"a": 6.407, "c": 7.855}, "sites": [["Cs", "1a", 0, 0, 0], ["Cs", "2d", "1/3", "2/3", 0.3351], ["Ag", "1b", 0, 0, 0.5], ["Hg", "2d", "1/3", "2/3", 0.8281], ["F", "3e", 0.5, 0, 0], ["F", "6i", 0.1646, 0.8354, 0.6634]], "relaxed_in": "r²SCAN", "starting_structure": "a calculated one from the Alexandria database"}, "values": {"sites": {"Cs1": {"Vzz_1e21_V_per_m2": -0.67, "asymmetry": 0.0, "isotope": "133Cs", "quadrupole_coupling_size_MHz": 0.055, "highest_NQR_line_MHz": 0.012}, "Cs2": {"Vzz_1e21_V_per_m2": 0.39, "asymmetry": 0.0, "isotope": "133Cs", "quadrupole_coupling_size_MHz": 0.032, "highest_NQR_line_MHz": 0.007}, "Ag": {"Vzz_1e21_V_per_m2": 0.18, "asymmetry": 0.0}, "Hg": {"Vzz_1e21_V_per_m2": -0.71, "asymmetry": 0.0, "Vzz_axis": "along c", "isotope": "201Hg", "quadrupole_coupling_size_MHz": 6.66, "highest_NQR_line_MHz": 3.33}, "F1": {"Vzz_1e21_V_per_m2": 12.6, "asymmetry": 0.0}, "F2": {"Vzz_1e21_V_per_m2": 13.6, "asymmetry": 0.0}}}, "ground_state": {"method": "r²SCAN", "program": "dft", "energy_above_hull_meV_per_atom": 16, "magnetic_order": "antiferromagnetic", "kind_of_order_is_decided_in_this_method": false}, "notes_on_the_results": {"notes": ["At Cs1, Cs2, Ag, F1 and F2, a coarser mesh of k-points may change the gradient by up to a quarter, or by 0.04 × 10²¹ V/m² where it is small.", "The remaining notes are on the crystal's structure and ground state.", "The magnetic order is undecided, since the lowest states are too close to rank with confidence.", "The Ag ions lie on a symmetry axis and, by a rough count from the net moment, may have their d level partly filled, and no run started from a Jahn–Teller distortion that alternates from ion to ion. So r²SCAN could have missed a gap that needs such a distortion, or an order of the orbitals or charges.", "The ground state's Fermi level lies about 0.2 eV below a gap of about 1.2 eV, with 2 holes between them for every 30 atoms."]}, "run_times": {"this_property": ["r²SCAN single point with electric field gradients (30 atoms, 243 k-points, spin-polarised): 44 s on 16 vCPUs (Intel Xeon).", "r²SCAN single point with electric field gradients on a coarser k-mesh as a check (30 atoms, 144 k-points, spin-polarised): 27 s on 16 vCPUs (Intel Xeon).", "Together these used 19 vCPU-minutes."]}}